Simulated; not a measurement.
{"formula": "Nb3As", "space_group": "P4_2/n", "property": "orbital make-up of the electronic states", "method": {"name": "r²SCAN, with Löwdin's projections of the states", "program": "our DFT code", "known_error": "In our tests on 61 crystals, our DFT code and VASP agreed within 0.05 eV on a centre and 1 point on a share nine times in ten, but another choice of orbitals often changes a share by 10 to 60% of itself, and typically moves a centre by 0.1 eV, or by 0.3 for an early metal's d and 0.7 for a metal's p."}, "notes": ["Our DFT code projects the states on free atoms' orbitals, made orthogonal by Löwdin's method, and our own script averages over energy, so counts and shares are approximate.", "A shell's centre is the mean energy of the middle 80% of its filled states, over all its element's atoms, and its marks are the means around their 10% and 90% points. Its count includes its share of the bonds, so a formally empty shell has one too.", "Energies are from the Fermi level, and states are counted down to −17 eV. A shell may have gaps between its marks, so its centre is a mean and needn't be a level. Weight in a distant band can pull a mark far out, and the centre too.", "Densities of states are of both spins, and are converged to about 5%, except beside narrow peaks and in dips. Those at the Fermi level are averaged over about 0.1 eV, so beside a steep edge they take in its tail.", "The rest of the states lies in shells that aren't named, such as most elements' outer s, or in no orbital, as between the atoms. Most metals' empty p shells aren't projected on, so their neighbours' counts and shares take in part of that weight."], "caution": "The crystal's structure or ground state is in some doubt; see the notes after the results.", "structure": {"origin_choice": 2, "cell": {"a": 10.307, "c": 5.229}, "sites": [["Nb", "8g", 0.0362, 0.5559, 0.2394], ["Nb", "8g", 0.1011, 0.2384, 0.0196], ["Nb", "8g", 0.1563, 0.6657, 0.7264], ["As", "8g", 0.0436, 0.2286, 0.521]], "relaxed_in": "r²SCAN", "starting_structure": "a measured one from the Crystallography Open Database"}, "values": {"filled_shells": {"Nb 4d": {"electrons_per_atom": 4.3, "centre_eV": -2.22, "lower_mark_eV": -5.3, "upper_mark_eV": -0.5}, "As 4s": {"electrons_per_atom": 1.4, "centre_eV": -12.56, "lower_mark_eV": -13.0, "upper_mark_eV": -10.3}, "As 4p": {"electrons_per_atom": 3.5, "centre_eV": -4.87, "lower_mark_eV": -6.1, "upper_mark_eV": -2.7}}, "states_at_the_fermi_level_per_eV_per_atom": 0.6, "mean_states_per_eV_per_atom_in_ranges_from_the_fermi_level": {"−1.5 to 0 eV": 0.82, "−0.3 to 0 eV": 0.71, "0 to 0.3 eV": 0.53, "0 to 1.5 eV": 0.69}, "shares_at_the_fermi_level_percent": {"Nb 4d": 87, "As 4p": 4, "the rest": 9}, "states_at_the_fermi_level_per_eV_per_atom_of_its_element": {"Nb 4d": 0.69, "As 4s": 0.009, "As 4p": 0.087}}, "ground_state": {"method": "r²SCAN", "program": "our DFT code", "energy_above_hull_meV_per_atom": 0, "magnetic_order": "none"}, "notes_on_the_results": {"notes": ["Within 1.5 eV of the Fermi level the density of states, per eV and atom and averaged over about 0.1 eV, is highest (1.04) at −1.35 eV. Within 1.5 eV of the Fermi level it is lowest (0.52) at +0.30 eV.", "The remaining notes are on the crystal's structure and ground state.", "Learned potentials relaxed some other structures of this formula and put them higher, and DFT didn't calculate them, so one may still be lower."]}, "run_times": {"this_property": ["Our DFT code, r²SCAN single point with density of states (32 atoms, 112 k-points, 637-point k-mesh for the density of states): 2.0 min on 16 vCPUs (AMD EPYC)."]}}